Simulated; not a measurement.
{"formula": "Cu2CdGeSe4", "space_group": "I-42m", "property": "band gap under pressure", "method": {"name": "r²SCAN, from cells of slightly less and more volume with the shape and atoms relaxed, at 0 K", "program": "dft", "known_error": "In our tests of r²SCAN on nine mostly stiff crystals without moments, the gap's dE/d ln V was on average 1.0 eV from the measured one and its dE/dP 7 meV per GPa, though a soft crystal's error per GPa can be many times that."}, "notes": ["The remaining notes are on the crystal's structure and ground state.", "r²SCAN puts Cu's and Ag's filled d levels too high, so such a compound's gap is typically 0.6 to 1.1 eV too narrow, and can close."], "caution": "Some of these results are doubtful; see the notes after them.", "values": {"gap_slope_with_pressure_meV_per_GPa": null, "gap_slope_with_log_volume_eV": null, "least_direct_gap_slope_with_log_volume_eV": null, "hydrostatic_bulk_modulus_GPa": 64.0}, "structure": {"cell": {"a": 5.774, "c": 11.083}, "sites": [["Cu", "4d", 0, 0.5, 0.25], ["Cd", "2a", 0, 0, 0], ["Ge", "2b", 0, 0, 0.5], ["Se", "8i", 0.2306, 0.2306, 0.3647]], "relaxed_in": "r²SCAN", "starting_structure": "a calculated one from the Materials Project"}, "ground_state": {"method": "r²SCAN", "program": "dft", "energy_above_hull_meV_per_atom": 3, "band_gap_eV": 0.16, "magnetic_order": "none"}, "notes_on_the_results": {"notes": ["With 1% less and more volume (steps of 0.01 in ln V), and the shape and atoms relaxed, the pressure changes by +0.65 and −0.62 GPa, which is a bulk modulus of 64.0 GPa. Each 1% of volume changes a by 0.30% and c by 0.40%.", "The r²SCAN gap changes by +29 meV when squeezed and by −34 meV when stretched. Those make no single slope. The squeezed side alone gives a dE/d ln V of −2.87 eV and the stretched side −3.37, and neither counts as a result.", "The least direct gap changes by +29 meV when squeezed and by −34 meV when stretched. Those make no single slope. The squeezed side alone gives a dE/d ln V of −2.87 eV and the stretched side −3.37, and neither counts as a result.", "The remaining notes are on the crystal's structure and ground state.", "Learned potentials relaxed some other structures of this formula and put them higher, and DFT didn't calculate them, so one may still be lower."]}, "run_times": {"this_property": ["r²SCAN relaxation in a fixed cell, 7 runs (8 atoms, 200 k-points): from 18 s (1 step) to 42 s (3 steps) on 4 vCPUs (AMD EPYC), summing to 3.3 min.", "r²SCAN single point with band energies, 3 runs (8 atoms, 147 k-points, bands at 70 k-points): 20 to 27 s each on 4 vCPUs (AMD EPYC), summing to 73 s.", "Together these used 18 vCPU-minutes."]}}